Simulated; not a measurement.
{"formula": "MgZrCl6", "space_group": "P-31c", "property": "relaxed structure and formation energy", "method": {"name": "r²SCAN+rVV10", "program": "dft", "known_error": "On layered crystals in our tests, it missed measured formation enthalpies by 0.08 eV per atom and volumes by 1.9% on average. Its competing phases and elements may have used any of our builds. Put on one zero, their energies agreed within 0.13 meV per atom in nine of ten, but about one magnetic run in fifty ended in another state."}, "notes": ["A learned potential took the relaxation's first steps, and DFT finished it. No distortion of lower symmetry was looked for, except any that an order of spins or orbitals brings, so the crystal may be unstable against one.", "The hull is built from a list of measured and predicted phases of these elements, in the same method. Most of those were relaxed by a learned potential and then loosely by DFT, which in a few left the potential's cell as it was.", "In our tests the cohesive energies of 22 transition metals missed by 0.4 eV per atom on average, and a compound carries its elements' errors in proportion.", "Through its 6 Cl, Mg shares edges with 3 Zr. Through its 6 Cl, Zr shares edges with 3 Mg.", "Our list of phases has no other structure of this formula, so none was compared.", "The gap of a halide in r²SCAN+rVV10 is typically 25 to 35% too narrow, by our tests."], "values": {"formation_energy_eV_per_atom": -2.196, "energy_above_hull_meV_per_atom": 0, "cohesive_energy_eV_per_atom": 4.15, "band_gap_eV": 3.98, "gap_is_direct": true, "least_direct_gap_eV": 3.98, "density_g_per_cm3": 2.68, "volume_Å3_per_atom": 25.4, "magnetic_order": "none", "dimensions_of_bonding": 2, "is_polar": false, "nearest_neighbours_Å": {"Zr–Cl": 2.48, "Mg–Cl": 2.5}, "neighbours": {"Mg": "6 Cl at 2.50 Å [MgCl₆ octahedron, angles 85 to 93°]", "Zr": "6 Cl at 2.48 Å [ZrCl₆ octahedron, angles 86 to 93°]", "Cl": "1 Zr at 2.48 Å and 1 Mg at 2.50 Å"}, "shortest_distances_of_other_pairs_Å": {"Mg–Zr": 3.65}, "lowest_mixture_of_other_formulas": [{"formula": "ZrCl4", "space_group": "P2/c", "share_of_atoms": 0.625, "formation_energy_eV_per_atom": -2.161, "structure_is_from": "the Materials Project"}, {"formula": "MgCl2", "space_group": "R-3m", "share_of_atoms": 0.375, "formation_energy_eV_per_atom": -2.229, "structure_is_from": "the Materials Project"}], "energy_above_that_mixture_meV_per_atom": -9}, "structure": {"cell": {"a": 6.328, "c": 11.719}, "sites": [["Mg", "2a", 0, 0, 0.25], ["Zr", "2c", "1/3", "2/3", 0.25], ["Cl", "12i", 0.0228, 0.3358, 0.1294]], "relaxed_in": "r²SCAN+rVV10", "before_relaxation": {"source": "a calculated one, made by putting other elements into a structure from the Materials Project or the Crystallography Open Database and relaxing it with the learned potential PET-OMat", "space_group": "P-31c", "cell": {"a": 6.489, "c": 13.447}, "sites": [["Mg", "2a", 0, 0, 0.25], ["Zr", "2c", "1/3", "2/3", 0.25], ["Cl", "12i", 0.0371, 0.3376, 0.1435]]}}, "notes_on_the_results": {"notes": ["The strongest bonds, judged by their lengths, form layers, and the shortest contact between those is Cl–Cl at 3.66 Å.", "The formation energy is relative to hcp Mg, ω-Zr (lower in r²SCAN+rVV10 than its usual form) and Cl₂ molecules.", "No moments survive from a start with parallel spins.", "The band gap is direct, at Γ. The valence bands are as high at a point near k = (0.1, 0, 0), to within 0.01 eV. Here k is in the reciprocal axes of the conventional cell."]}, "run_times": {"relaxation_and_ground_state": ["The learned potential PET-MAD, first guess at the structure, which DFT may not use (16 atoms): 11 s on 4 vCPUs (Intel Xeon).", "r²SCAN+rVV10 single point (16 atoms, 32 k-points, spin-polarised): 14 s on 4 vCPUs (Intel Xeon 6975P-C).", "r²SCAN+rVV10 relaxation (16 atoms, 32 k-points, 7 steps): 19 s on 4 vCPUs (Intel Xeon 6975P-C).", "r²SCAN+rVV10 relaxation (16 atoms, 144 k-points, 2 steps): 6 s on 16 vCPUs (AMD EPYC).", "r²SCAN+rVV10 single point with band energies, 2 runs (16 atoms, 32 k-points): 6 s (bands at 40 k-points) and 7 s (bands at 34 k-points) on 16 vCPUs (AMD EPYC).", "Together these used 8.0 vCPU-minutes."]}}